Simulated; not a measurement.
{"property": "formation energy and charge levels of a defect in a 2D semiconductor or insulator", "host": "monolayer GaSe (GaSe type)", "formula": "GaSe", "defect": "an interstitial of O inside the layer", "symbol": "O_i", "series": ["Interstitials in monolayer GaSe, with what is put in changing", "Monolayers with O as an interstitial, with the host changing"], "method": "Plane-wave PAW DFT in our DFT code, on a free-standing monolayer that repeats only in its plane, with no symmetry and no vibrations. r²SCAN+rVV10 made 78 rough relaxations in a cell of 48 sites at one k-point, from different sites, remade bonds, random moves and net spins, and from the lowest neutral shapes among 120 relaxations in a learned potential. The search had no starts from the learned potential PET-MAD. In 3,051 other cases its starts gave a neutral form over 0.1 eV (4% of a typical gap) below the other first starts' in 1.0%, and such a form of another defect in 2.4%. That test covered only neutral states. r²SCAN+rVV10 relaxed the lowest few at each charge in the main cell of 144 sites at Γ, and HSE06, which has no dispersion here, relaxed the lowest few of those, and each charge's shape at the next. r²SCAN+rVV10 also tried HSE06's lowest. rev-vdW-DF2 relaxed only r²SCAN+rVV10's lowest, or failing that HSE06's. Each of these three functionals has its own lattice, which is held. Forces were brought under 0.025 eV/Å. The charges from −2 to +2 were tried. The screened hybrid is a single point on HSE06's structure. It is r²SCAN with a share of exact exchange that follows the sheet's calculated screening, from 13% at short range to 100% at long range. Spin–orbit coupling is only in the values that name it, which are single points with any moment along the normal. Each listed charge's lowest state in the main cell was tested by our DFT code's search for lower electronic states. A charged cell is corrected to a lone defect by our own form of the dielectric-slab correction (after Komsa and others, Phys. Rev. X 4, 031044), with r²SCAN+rVV10's static polarisabilities and the far atoms' potentials.", "lab_check_and_known_error": "This kind missed its lab check for levels, sites and ionisation energies, and passed it for the type of doping. The levels were measured by tunnelling in Mo and W dichalcogenides on substrates, while these sheets are free, and are themselves uncertain by 0.1 to 0.35 eV. With spin–orbit shifts added, HSE06's one-electron levels missed 21 measured depths by 0.30 eV on average (14% of the gap, against a mark of 10%), mostly by being shallower, and ordered 87% of clearly different pairs rightly. Its charge transition levels missed 12 by 0.29 eV (15%), the screened hybrid's by 0.27 (14%), and both ordered only 55% rightly. HSE06 had the measured type of doping in 24 of 26 cases, and the site, shape or spin in 10 of 14, some of them measured on thicker crystals, and two hosts' ionisation energies missed by 3% on average. Before doubtful measurements were set aside those were 25 of 29, 10 of 15 and, for three hosts, 6%. No formation energy was checked against a measurement. In r²SCAN+rVV10, and mostly in Mo and W dichalcogenides, a cell about twice as large moved formation energies and levels by 0.02 eV on average (under 1% of the mean energy or gap), though a shallow carrier's can move by 0.2. In that functional VASP repeated 49 formation energies to 0.02 eV on average (0.7% of their mean size), and 99 levels to under 0.01 eV (0.3% of the gap). In 59 cases from across this kind, a search with three times the starts found an HSE06 state that was over 0.1 eV lower (4% of a typical gap) at 10 of 195 charges, by up to 0.85 eV, though at none in a Mo or W dichalcogenide.", "definitions": "A defect counts as named while its guests stay near their sites and no other atom leaves its own by most of a bond. Other defects of the same atoms, such as swaps, weren't searched in full. Charge transition levels are thermodynamic, between the lowest shapes and spins found at each charge, and include the weakly screened energy of charging a sheet in vacuum. Of the band gaps, only the screened hybrid's and G₀W₀'s have that energy too, so a level just beyond another method's edge (a negative depth) can be inside a free sheet's gap. The screened hybrid's depths can be a few tenths of an eV too large, as its gap is mostly wider than G₀W₀'s and lacks spin–orbit coupling. A substrate or a dielectric would narrow the gap, and make donors and acceptors shallower. A carrier spreads over the cell if its mean weight on the outer half of the atoms is over 60% of that on all. A charge that is only such a carrier isn't counted, and a method that doesn't hold a charge has no value for its levels. A defect that is positive at mid-gap acts as a donor, and one that is negative as an acceptor, while a neutral one may still be a deep trap. There two charges are given where a level lies within 0.1 eV, and a neutral defect's spread carrier counts as given up. The screening length is 2π times the in-plane polarisability. One-electron levels are Kohn–Sham eigenvalues above that method's valence band, aligned by the far atoms with no charge correction. They're among the ten bands on either side of the last filled one, less those that spread over the cell. Without spin or spin–orbit coupling each holds two electrons. HSE06's solid reservoirs have r²SCAN+rVV10's cells, which are scaled to its own minimum unless they hold layers, chains or molecules. In a limit that is rich in one of the host's elements, the monolayer sets the other's, and no further compound is considered. A method in which the monolayer is unstable against its elements has no such limits. Heights count from the bent sheet, and nearest atoms are in Å from the defect's middle, with z along the normal. Moments are Hirshfeld's. A small v is a vacancy.", "notes": ["At the charge +2, HSE06 didn't hold a further hole at the defect.", "In the screened hybrid the charge +1 isn't listed as stable, since it's the lowest only at Fermi levels where the perfect sheet itself traps carriers, or within 0.05 eV of those."], "host_values": {"lattice_constants_Å": {"HSE06": [3.776], "r²SCAN+rVV10": [3.751], "rev-vdW-DF2": [3.793]}, "bonds_in_HSE06_Å": {"Ga–Ga": [2.46], "Ga–Se": [2.47]}, "band_gap_eV": {"HSE06": 2.85, "screened hybrid": 3.74, "r²SCAN+rVV10": 2.59, "rev-vdW-DF2": 1.86, "r²SCAN+rVV10 with spin–orbit coupling": 2.57, "G₀W₀ from r²SCAN, on HSE06's structure": 3.68}, "valence_band_from_the_vacuum_eV": {"HSE06": -6.31, "screened hybrid": -6.79, "r²SCAN+rVV10": -6.08, "rev-vdW-DF2": -6.02, "r²SCAN+rVV10 with spin–orbit coupling": -6.06}, "static_screening_length_in_r²SCAN+rVV10_Å": 37.5, "carriers_trapped_by_the_perfect_sheet": {"about": "In the same cells and methods, the sheet with no defect was searched for a pair of holes or of electrons that traps itself, from joined atoms and broken bonds, and in HSE06 for a single carrier, from a few distortions. A positive depth means that they are lower trapped than in the band, and a negative one that the state is metastable. No barrier to trapping was calculated, and none of this was checked against a measurement.", "states": [{"carriers": "two electrons", "structure_in_HSE06": "One Ga lies 0.44 Å inwards and 0.91 Å sideways from a site of Ga, with 2 Ga at 2.42 and 2.65 Å and 2 Se at 2.49 Å. From it, that site's other neighbours are 1 Se at 3.48 Å. One Ga lies 0.45 Å inwards and 0.92 Å sideways from a site of Ga, with 2 Ga at 2.42 and 2.65 Å and 2 Se at 2.48 and 2.50 Å. From it, that site's other neighbours are 1 Se at 3.50 Å. Those two sites are 4.51 Å apart.", "transition": "(0/-2)", "below_the_conduction_band_eV": {"HSE06": -0.55, "screened hybrid": -0.11, "r²SCAN+rVV10": -0.57}}, {"carriers": "a hole", "structure_in_HSE06": "No bond is made or broken. The largest moment is 0.08 μB, on Se.", "transition": "(+1/0)", "above_the_valence_band_eV": {"HSE06": -0.27, "screened hybrid": 0.17}}, {"carriers": "two holes", "structure_in_HSE06": "Of the host's atoms, these have drawn apart: Ga–Ga from 2.46 to 4.26 Å.", "transition": "(+2/0)", "above_the_valence_band_eV": {"HSE06": -0.57, "screened hybrid": -0.21, "r²SCAN+rVV10": -0.91}}]}, "formation_energy_eV_per_formula_unit": {"HSE06": -1.42, "r²SCAN+rVV10": -1.26, "rev-vdW-DF2": -1.06}}, "formation_energy_when_neutral_eV": {"from O₂ gas": {"HSE06": -2.31, "r²SCAN+rVV10": -2.51, "rev-vdW-DF2": -2.33}}, "energy_released_as_the_free_neutral_atom_joins_the_sheet_eV": {"HSE06": 5.02, "r²SCAN+rVV10": 5.34, "rev-vdW-DF2": 5.42}, "charge_with_the_Fermi_level_at_mid_gap": {"HSE06": "0", "screened hybrid": "0", "r²SCAN+rVV10": "0", "rev-vdW-DF2": "0"}, "charges_stable_within_the_gap": {"HSE06": [0], "screened hybrid": [0, -2]}, "charge_transition_levels": [{"transition": "(+1/0)", "from_the_vacuum_eV": {"HSE06": -6.55, "screened hybrid": -6.6}, "above_the_valence_band_eV": {"HSE06": -0.24, "screened hybrid": 0.2}, "below_the_conduction_band_eV": {"HSE06": 3.09, "screened hybrid": 3.54}, "notes_on_the_results": {"caution": ["In HSE06 and the screened hybrid the perfect sheet's own level for trapped holes is deeper than this one or within 0.2 eV of it, so in this step the defect holds them little better, if at all."]}}, {"transition": "(0/-1)", "caution": "Some of these results are doubtful; see the notes after them.", "from_the_vacuum_eV": {"HSE06": -3.04, "screened hybrid": -3.05, "r²SCAN+rVV10": -3.12, "r²SCAN+rVV10 with spin–orbit coupling": -3.12}, "above_the_valence_band_eV": {"HSE06": 3.27, "screened hybrid": 3.74, "r²SCAN+rVV10": 2.96, "r²SCAN+rVV10 with spin–orbit coupling": 2.94}, "below_the_conduction_band_eV": {"HSE06": -0.43, "screened hybrid": 0.0, "r²SCAN+rVV10": -0.37, "r²SCAN+rVV10 with spin–orbit coupling": -0.37}, "notes_on_the_results": {"caution": ["In HSE06 and the screened hybrid the perfect sheet's own level for trapped electrons is deeper than this one or within 0.2 eV of it, so in this step the defect holds them little better, if at all. At the charge -1 the carrier is lower when spread over the cell in HSE06, where a higher state that holds it is counted. In HSE06 the charge -1 is never the lowest (negative U)."]}}, {"transition": "(-1/-2)", "caution": "Some of these results are doubtful; see the notes after them.", "from_the_vacuum_eV": {"HSE06": -3.56, "screened hybrid": -3.72, "r²SCAN+rVV10": -3.66, "r²SCAN+rVV10 with spin–orbit coupling": -3.66}, "above_the_valence_band_eV": {"HSE06": 2.75, "screened hybrid": 3.08, "r²SCAN+rVV10": 2.42, "r²SCAN+rVV10 with spin–orbit coupling": 2.4}, "below_the_conduction_band_eV": {"HSE06": 0.09, "screened hybrid": 0.66, "r²SCAN+rVV10": 0.17, "r²SCAN+rVV10 with spin–orbit coupling": 0.17}, "notes_on_the_results": {"caution": ["At the charge -1 the carrier is lower when spread over the cell in HSE06, where a higher state that holds it is counted. In HSE06 the charge -1 is never the lowest (negative U)."]}}, {"transition": "(0/-2)", "from_the_vacuum_eV": {"HSE06": -3.3, "screened hybrid": -3.38, "r²SCAN+rVV10": -3.39, "rev-vdW-DF2": -3.57, "r²SCAN+rVV10 with spin–orbit coupling": -3.39}, "above_the_valence_band_eV": {"HSE06": 3.01, "screened hybrid": 3.41, "r²SCAN+rVV10": 2.69, "rev-vdW-DF2": 2.45, "r²SCAN+rVV10 with spin–orbit coupling": 2.67}, "below_the_conduction_band_eV": {"HSE06": -0.17, "screened hybrid": 0.33, "r²SCAN+rVV10": -0.1, "rev-vdW-DF2": -0.58, "r²SCAN+rVV10 with spin–orbit coupling": -0.1}}], "agreement_of_the_methods": "HSE06, r²SCAN+rVV10 and rev-vdW-DF2 agree on the sign of the formation energy from the elements, and span 0.20 eV, or 8% of the largest. HSE06, screened hybrid, r²SCAN+rVV10 and rev-vdW-DF2 agree on its charge at mid-gap. From the vacuum, the 2 functionals' (+1/0) levels span 0.05 eV, or 2% of HSE06's gap. From the vacuum, the 3 functionals' (0/-1) levels span 0.08 eV, or 3% of HSE06's gap. From the vacuum, the 3 functionals' (-1/-2) levels span 0.16 eV, or 6% of HSE06's gap. From the vacuum, the 4 functionals' (0/-2) levels span 0.27 eV, or 9% of HSE06's gap.", "states": [{"charge": 1, "method": "HSE06", "net_spin_μB": 1, "structure": "One O lies in the sheet's middle plane, bridging two atoms, with 2 Ga at 1.77 Å. Of the host's atoms, these have drawn apart: Ga–Ga from 2.46 to 3.44 Å.", "largest_moments_μB": ["Se 0.08", "Se 0.08", "Se 0.08", "Se 0.08", "Ga 0.08", "Ga 0.08", "Se 0.07"], "Bader_charges_e": ["O -1.34"], "one_electron_levels_in_the_gap_eV": {"HSE06": ["0.27: down, empty, 63% on Se, 37% on Ga"]}, "charge_correction_eV": 0.73, "nearest_atoms": ["O 0.00 0.00 0.00", "Ga 0.35 -0.20 1.72", "Ga 0.36 -0.20 -1.72", "Se -1.57 -1.40 2.62", "Se -1.57 -1.40 -2.63", "Se 0.43 2.07 2.62", "Se 0.43 2.07 -2.62", "Ga -3.29 -0.33 1.24", "Ga -3.29 -0.33 -1.24", "Ga -1.36 3.03 1.24", "Ga -1.36 3.03 -1.24", "Se 2.35 -1.35 -2.47", "Se 2.35 -1.35 2.47"]}, {"charge": 0, "method": "HSE06", "net_spin_μB": 0, "structure": "One O lies in the sheet's middle plane, bridging two atoms, with 2 Ga at 1.76 Å. Of the host's atoms, these have drawn apart: Ga–Ga from 2.46 to 3.46 Å.", "Bader_charges_e": ["O -1.35"], "one_electron_levels_in_the_gap_eV": {"HSE06": [], "r²SCAN+rVV10 with spin–orbit coupling": []}, "nearest_atoms": ["O 0.00 0.00 0.00", "Ga 0.29 -0.17 1.74", "Ga 0.29 -0.17 -1.73", "Se 0.36 2.10 2.61", "Se -1.64 -1.36 2.62", "Se -1.64 -1.36 -2.61", "Se 0.36 2.10 -2.61", "Ga -3.37 -0.24 1.24", "Ga -1.47 3.04 1.24", "Ga -3.37 -0.24 -1.23", "Ga -1.47 3.04 -1.23", "Se 2.29 -1.32 2.49", "Se 2.29 -1.32 -2.49"]}, {"charge": -1, "method": "HSE06", "net_spin_μB": 1, "structure": "One O lies in the sheet's middle plane, bridging two atoms, with 2 Ga at 1.77 Å. Of the host's atoms, these have drawn apart: Ga–Ga from 2.46 to 3.46 Å.", "largest_moments_μB": ["Ga 0.16", "Ga 0.14", "Se 0.11", "Se 0.09", "Se 0.06"], "Bader_charges_e": ["O -1.34"], "one_electron_levels_in_the_gap_eV": {"HSE06": ["0.04: up, filled, 64% on Se, 36% on Ga", "2.45: up, filled, 55% on Ga, 45% on Se", "0.05: down, filled, 64% on Se, 36% on Ga"], "r²SCAN+rVV10 with spin–orbit coupling": ["0.03 (×2): filled", "2.30: filled"]}, "charge_correction_eV": 0.72, "nearest_atoms": ["O 0.00 0.00 0.04", "Ga 0.01 0.37 -1.69", "Ga 0.04 0.36 1.77", "Se -1.96 -0.69 -2.61", "Se 2.02 -0.69 -2.58", "Se 2.07 -0.69 2.62", "Se -1.85 -0.72 2.78", "Ga -1.89 -2.67 -1.15", "Ga -1.87 -2.69 1.31", "Ga 1.92 -2.75 -1.20", "Ga 1.93 -2.76 1.27", "Se 0.03 2.69 2.44", "Se 0.05 2.67 -2.49"], "next_states_found": [{"higher_by_eV": {"HSE06": 0.42}, "net_spin_μB": 1, "structure": "One O lies 0.23 Å from the sheet's middle plane, in a hollow, with 3 Ga at 1.90, 1.94 and 2.08 Å. Of the host's atoms, these have drawn apart: Ga–Se from 2.47 to 2.92 Å."}]}, {"charge": -2, "method": "HSE06", "net_spin_μB": 0, "structure": "One O lies 0.53 Å from the sheet's middle plane, in a hollow, with 3 Ga at 1.95 Å.", "Bader_charges_e": ["O -1.36"], "one_electron_levels_in_the_gap_eV": {"HSE06": ["0.04 (×2): filled, 64% on Se, 36% on Ga", "0.39 (×3): filled, 57% on Se, 35% on Ga, 8% on O"], "r²SCAN+rVV10 with spin–orbit coupling": ["0.03 (×4): filled", "0.40 (×2): filled", "0.45 (×4): filled"]}, "charge_correction_eV": 2.92, "nearest_atoms": ["O 0.00 0.00 -0.58", "Ga 1.59 -0.92 -1.23", "Ga 0.00 1.84 -1.23", "Ga -1.59 -0.92 -1.23", "Ga 0.00 2.23 1.18", "Ga -1.93 -1.12 1.18", "Ga 1.93 -1.12 1.18", "Se 1.99 1.15 -2.58", "Se -1.99 1.15 -2.58", "Se 0.00 -2.30 -2.58", "Se -1.88 1.09 2.36", "Se 1.88 1.09 2.36", "Se 0.00 -2.18 2.37"], "next_states_found": [{"higher_by_eV": {"HSE06": 0.05}, "net_spin_μB": 0, "structure": "One O lies 0.16 Å from the sheet's middle plane, in a hollow, with 3 Ga at 1.94 and 1.97 (×2) Å. Of the host's atoms, these have drawn apart: Ga–Se from 2.47 to 3.16 Å."}, {"higher_by_eV": {"HSE06": 0.75}, "net_spin_μB": 0, "structure": "One O lies 0.07 Å from the sheet's middle plane, bridging two atoms, with 2 Ga at 1.77 Å. Of the host's atoms, these have drawn apart: Ga–Ga from 2.46 to 3.46 Å. The sheet bends by 0.2 Å across the cell."}]}], "lowest_neutral_shapes_of_the_search": [{"method": "r²SCAN+rVV10, roughly, in the small cell", "above_the_lowest_eV": 0.0, "net_spin_μB": 0, "structure": "One O lies in the sheet's middle plane, bridging two atoms, with 2 Ga at 1.77 Å. Of the host's atoms, these have drawn apart: Ga–Ga from 2.43 to 3.43 Å."}, {"method": "r²SCAN+rVV10, roughly, in the small cell", "above_the_lowest_eV": 2.38, "net_spin_μB": 0, "structure": "One O lies 1.64 Å from the sheet's middle plane, in a hollow, with 1 Se at 1.87 Å and 2 Ga at 1.95 Å. Of the host's atoms, these have drawn apart: Ga–Se from 2.46 to 3.14 Å and Ga–Se from 2.46 to 3.17 Å."}, {"method": "r²SCAN+rVV10, roughly, in the small cell", "above_the_lowest_eV": 2.44, "net_spin_μB": 0, "structure": "One O lies 1.01 Å from the sheet's middle plane, bridging two atoms, with 1 Se at 1.80 Å and 1 Ga at 1.83 Å. Of the host's atoms, these have drawn apart: Ga–Se from 2.46 to 3.25 Å."}], "run_times": ["r²SCAN+rVV10 single point in our DFT code (48 atoms): 17 s on 4 vCPUs (AMD EPYC).", "r²SCAN+rVV10 rough relaxations of the search, up to eight in turn, in our DFT code, 18 runs (49 atoms): 53 to 1,226 s each on 4 vCPUs (AMD EPYC 9755).", "relaxations with a learned potential, and not DFT (49 atoms): 6 s on one shared H100.", "r²SCAN+rVV10 single point in our DFT code, 5 runs (144 to 145 atoms): 81 to 419 s each on 16 vCPUs (AMD EPYC, AMD EPYC 9755).", "r²SCAN+rVV10 relaxation in our DFT code, 9 runs (145 atoms): 302 to 879 s each on 16 vCPUs (AMD EPYC 9755, Intel Xeon Platinum 8488C).", "HSE06 single point in our DFT code (144 atoms): 18 s on one H200.", "HSE06 relaxation in our DFT code, 12 runs (145 atoms): 18 to 84 s each on one H100.", "HSE06 search for a lower electronic state in our DFT code, 5 runs (145 atoms): 66 to 85 s each on one H100.", "screened hybrid single point in our DFT code (144 atoms): 58 s on one H200.", "screened hybrid single point with a search for a lower electronic state in our DFT code, 4 runs (145 atoms): 83 to 208 s each on one H100.", "rev-vdW-DF2 single point in our DFT code (144 atoms): 75 s on 16 vCPUs (AMD EPYC).", "rev-vdW-DF2 relaxation with a search for a lower electronic state in our DFT code, 4 runs (145 atoms): 372 to 1,229 s each on 16 vCPUs (AMD EPYC 9755).", "r²SCAN+rVV10 search for a lower electronic state in our DFT code, in which at least one calculation stopped for want of memory, 3 runs (145 atoms): 386 to 561 s each on 16 vCPUs (AMD EPYC 9755).", "r²SCAN+rVV10 search for a lower electronic state in our DFT code, 3 runs (145 atoms): 17 to 21 s each on one H100.", "r²SCAN+rVV10 spin–orbit single point in our DFT code (144 atoms): 21 s on one H200.", "r²SCAN+rVV10 spin–orbit single point with a search for a lower electronic state in our DFT code, 3 runs (145 atoms): 19 to 60 s each on one H100.", "r²SCAN+rVV10 search for a lower electronic state in our DFT code (145 atoms): 1,370 s on 16 vCPUs (AMD EPYC 9755)."]}